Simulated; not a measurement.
{"formula": "Gd2NBr3", "space_group": "P-1", "property": "electric field gradients and quadrupole couplings", "method": {"name": "r²SCAN+rVV10", "program": "dft", "known_error": "In our tests on 74 crystals, none a known magnet or with a U, 83 quadrupole couplings lay typically 10% from the measured ones, but small ones can be far off, and in four salts with nearly degenerate d orbitals Fe's Mössbauer splittings were mostly 1.6 to 3 times too large."}, "notes": ["The gradients are for atoms at rest. Vzz is the tensor's principal value of largest size. A coupling is the size of eQVzz/h, for the isotope's tabulated quadrupole moment Q (Stone, IAEA, INDC(NDS)-0833, 2021). A site's number counts its element's sites in the structure's order.", "Spin–orbit coupling is left out, which can move the gradients at and beside Gd. In our tests it moved some heavy elements' by next to nothing, and Bi's in Bi₂Se₃ by over half.", "The gradient at Gd1, Gd2, Gd3 and Gd4 is less sure than the known error says: in our tests on three metals, Gd's was 0.4 to 1.6 times the measured one.", "The gradients are those of the magnetic state, whose order, uneven filling of the orbitals or slight distortion can give a site a gradient or an asymmetry that the structure's symmetry forbids. Where it makes a site's atoms differ, the largest is given. An NQR line leaves out the hyperfine field of that order, which would split it.", "The remaining notes are on the crystal's structure and ground state.", "The gap of a halide in r²SCAN+rVV10 is typically 25 to 35% too narrow, by our tests.", "r²SCAN+rVV10 can choose the wrong magnetic order, or give one to a crystal that really has none."], "caution": "Some of these results are doubtful; see the notes after them.", "structure": {"cell": {"a": 8.231, "b": 8.338, "c": 10.264, "alpha": 107.25, "beta": 103.84, "gamma": 99.24}, "sites": [["Gd", "2i", 0.0725, 0.4182, 0.3566], ["Gd", "2i", 0.2002, 0.2571, 0.6742], ["Gd", "2i", 0.3443, 0.5789, 0.0596], ["Gd", "2i", 0.4073, 0.6601, 0.7291], ["N", "2i", 0.1529, 0.4773, 0.5934], ["N", "2i", 0.4023, 0.4721, 0.8521], ["Br", "2i", 0.035, 0.6394, 0.1731], ["Br", "2i", 0.0731, 0.0698, 0.3629], ["Br", "2i", 0.2237, 0.8167, 0.9113], ["Br", "2i", 0.2255, 0.2558, 0.1122], ["Br", "2i", 0.4291, 0.656, 0.4364], ["Br", "2i", 0.4546, 0.0547, 0.7418]], "relaxed_in": "r²SCAN+rVV10", "starting_structure": "a measured one from the Crystallography Open Database"}, "values": {"sites": {"Gd1": {"Vzz_1e21_V_per_m2": 20.2, "asymmetry": 0.7, "isotope": "155Gd", "quadrupole_coupling_size_MHz": 621, "highest_NQR_line_MHz": 335}, "Gd2": {"Vzz_1e21_V_per_m2": 24.3, "asymmetry": 0.52, "isotope": "155Gd", "quadrupole_coupling_size_MHz": 746, "highest_NQR_line_MHz": 390}, "Gd3": {"Vzz_1e21_V_per_m2": 17.6, "asymmetry": 0.83, "isotope": "155Gd", "quadrupole_coupling_size_MHz": 540, "highest_NQR_line_MHz": 299}, "Gd4": {"Vzz_1e21_V_per_m2": 19.6, "asymmetry": 0.6, "isotope": "155Gd", "quadrupole_coupling_size_MHz": 602, "highest_NQR_line_MHz": 318}, "N1": {"Vzz_1e21_V_per_m2": -1.43, "asymmetry": 0.21, "isotope": "14N", "quadrupole_coupling_size_MHz": 0.708, "highest_NQR_line_MHz": 0.568}, "N2": {"Vzz_1e21_V_per_m2": -1.23, "asymmetry": 0.37, "isotope": "14N", "quadrupole_coupling_size_MHz": 0.606, "highest_NQR_line_MHz": 0.51}, "Br1": {"Vzz_1e21_V_per_m2": -9.82, "asymmetry": 0.98, "isotope": "79Br", "quadrupole_coupling_size_MHz": 73.3, "highest_NQR_line_MHz": 42.1}, "Br2": {"Vzz_1e21_V_per_m2": 8.05, "asymmetry": 0.73, "Vzz_axis": "at 26° to its shortest bond (to Gd)", "isotope": "79Br", "quadrupole_coupling_size_MHz": 60.1, "highest_NQR_line_MHz": 32.6}, "Br3": {"Vzz_1e21_V_per_m2": -7.24, "asymmetry": 0.62, "Vzz_axis": "at 88° to its shortest bond (to Gd)", "isotope": "79Br", "quadrupole_coupling_size_MHz": 54.0, "highest_NQR_line_MHz": 28.7}, "Br4": {"Vzz_1e21_V_per_m2": 3.85, "asymmetry": 0.62, "Vzz_axis": "at 84° to its shortest bond (to Gd)", "isotope": "79Br", "quadrupole_coupling_size_MHz": 28.7, "highest_NQR_line_MHz": 15.2}, "Br5": {"Vzz_1e21_V_per_m2": -11.8, "asymmetry": 0.73, "Vzz_axis": "at 69° to its shortest bond (to Gd)", "isotope": "79Br", "quadrupole_coupling_size_MHz": 88.0, "highest_NQR_line_MHz": 47.8}, "Br6": {"Vzz_1e21_V_per_m2": -13.5, "asymmetry": 0.83, "Vzz_axis": "at 86° to its shortest bond (to Gd)", "isotope": "79Br", "quadrupole_coupling_size_MHz": 100, "highest_NQR_line_MHz": 55.7}}}, "ground_state": {"method": "r²SCAN+rVV10", "program": "dft", "energy_above_hull_meV_per_atom": 0, "magnetic_order": "ferrimagnetic", "kind_of_order_is_decided_in_this_method": false}, "notes_on_the_results": {"notes": ["By Löwdin's projections, Br1's p orbital along the axis of Vzz holds 1.85 electrons, and the two across it 1.76 each on average; Br5's p orbital along the axis of Vzz holds 1.87 electrons, and the two across it 1.78 each on average; Br6's p orbital along the axis of Vzz holds 1.90 electrons, and the two across it 1.78 each on average. These counts move charge from anions to cations, so they compare only between sites with like neighbours, and to about 0.03 electron. In our tests an imbalance of under 0.2 electron followed the gradient poorly.", "Where the asymmetry is near 1, Vzz's sign and axis say little.", "The remaining notes are on the crystal's structure and ground state.", "The magnetic order is undecided, since the lowest states are too close to rank with confidence. Its opposed Gd moments are equal, as in an antiferromagnet, and it counts as ferrimagnetic only because no symmetry relates their sites."]}, "run_times": {"this_property": ["r²SCAN+rVV10 single point with electric field gradients (24 atoms, 80 k-points, spin-polarised): 3.4 min on 16 vCPUs (AMD EPYC).", "r²SCAN+rVV10 single point (24 atoms, 80 k-points, spin-polarised): 2.9 min on 16 vCPUs (AMD EPYC).", "Together these used 1.7 vCPU-hours."]}}